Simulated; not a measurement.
{"property": "capture of carriers at a defect's level", "host": "Hf₀.₅Zr₀.₅O₂ in hafnia's polar orthorhombic form, with Hf and Zr in alternate (001) planes", "formula": "HfZrO4", "space_group": "Pc", "defect": "C on a site of O next to N on a site of O", "symbol": "C_O–N_O", "level": "(0/-1)", "lies_on": "site 1 of O's 4 kinds (1 Hf and 2 Zr at a mean 2.11 Å in the crystal) and site 4 of O's 4 kinds (2 Hf and 2 Zr at a mean 2.19 Å in the crystal)", "method": "Every value is calculated by DFT, and not measured, in our plane-wave PAW DFT code. Each is under its method's name: the screened hybrid HSE06; DD-r²SCAN, which is r²SCAN with a share of 1/ε∞ = 0.205 of unscreened exact exchange; the middle-range hybrid HISS; or plain r²SCAN, whose gap is too narrow. The cell has 144 sites, on r²SCAN's lattice, with one mean-value k-point and smooth cutoffs centred on 510 eV (HSE06 and HISS) and 540 eV (DD-r²SCAN and r²SCAN). Each charge's start came from a search of many sites, shapes and spins in r²SCAN and HSE06, on an earlier build. HSE06 relaxed those starts. To find two states that a downhill path joins, one charge's structure is then given the other charge and relaxed. Each method relaxed both states at those spins, and followed each along the line through the minima, with closed shells kept unpolarised. Lower electronic states were searched for at both minima's structures, and not at the other points. The points take a looser SCF tolerance than the default, which moved a test's energy by under 0.2 meV. Where the carrier leaves its orbital on the defect, the difference of the two curves is extended as a straight line. Levels have Kumagai and Oba's correction (Phys. Rev. B 89, 195205), and count from that method's own band edges. The ions beyond the cell are added, as a second vibration that a point charge displaces, to the relaxation energies, Huang–Rhys factors, light, barriers and cross-sections. Cross-sections follow Alkauskas, Yan and Van de Walle (Phys. Rev. B 90, 075202), on each method's anharmonic curves. All take HSE06's electron–phonon coupling with the bands within 26 meV of the edge, uncorrected for the cell's charge, and a point charge's Sommerfeld factor at HSE06's harmonic mean mass. That analysis is by our own code. There is no spin–orbit coupling, dispersion term, vibrational entropy or narrowing of the gap by vibrations.", "lab_check": {"result": "This kind missed most of the marks that were set before it was compared with measurements. Only its levels passed. The figures are HSE06's, mostly for Si, Ge and GaN, and no gate oxide or silicon nitride was checked.", "levels": "Passed in HSE06 and DD-r²SCAN, and missed in the other two. 55 of 57 were found, and missed by 0.13 eV on average (10% of the gap), and by up to 0.67. DD-r²SCAN's missed by 0.13, HISS's by 0.18 and r²SCAN's by 0.28. Differences within a host missed by 0.14 eV, which is 90% of their mean size, though those over 0.2 eV had the right sign in 93% of pairs. The only three in oxides (Ga₂O₃ and ZnO) were all about 0.4 eV too shallow (34 to 71% of their depth). HSE06's gaps of GaN and AlN are 8% too narrow, and the other hybrids' 5 to 16% too wide. Oxides' gaps may be further off.", "relaxation_energies": "Missed. 20 were too large by 0.17 eV on average (53% of the measured mean), as an offset and not a factor, and the other hybrids' were larger still. In GaN about 0.07 eV of that comes from how the measured ones are defined. Changes within a host were good to 28%, and those over 0.1 eV had the right sign in 96% of pairs. Ten phonon energies were 37% too low, largely as they leave out the ions beyond the cell.", "light": "Missed. All 16 energies were too low, by 0.45 eV on average (17%; DD-r²SCAN's missed by 12% and HISS's by 11%) and by up to 1.3 in ZnO, though changes over 0.2 eV within a host all had the right sign. Ten widths in GaN were within 11% on average, but their order was unreliable.", "cross_sections": "Missed badly. 30 of 44 got a value. The 16 that release under three times their relaxation energy were off by a median factor of 10, and by up to 10⁵. The other 14 were off by a median factor of about 6,000, and by up to 10¹⁰ or more, nearly all too low, as were all 7 at attractive centres.", "barriers": "Missed. The cross-sections' own had a value for only 11, which missed by 0.02 eV on average, or as much as their size. Of the 16 classical barriers on the curves, 8 were under 0.1 eV, and the rest were 0.12 to 2.3 eV. So a high barrier or a small cross-section here doesn't show that the real capture is slow."}, "known_error": "A random sample, of 69 levels of 25 defects, was repeated in HSE06 in a cell about twice as large, at one k-point. In gaps over 2 eV the levels moved by 0.3% of the gap on average, the relaxation energies by 1.5% of their mean and the barriers by 5% of theirs. In narrower gaps those were 1.3%, 7% and 27%, the last mostly in a few cases. Cross-sections typically moved under twofold, but at worst by over 10⁵ (in Ge). By the later, fuller set of those repeats, about one in nine distances between the minima, and one in seven Huang–Rhys factors, moved by 10% or more. Searching 26 crossings in all coordinates changed their barriers by about 20% of their mean, and lowered 5 by over 0.1 eV. In a small cell, VASP's HSE06 repeated 172 sums of the two relaxation energies to 0.3% of their mean in the wider gaps, and to 0.5% in the narrower. In one more it ended in another electronic state, and was 55% higher. A barrier that rests on an extended curve is rough. Searching 61 defects again, with three times the random moves, found a lower state at 7 of their 183 stable charges (4%).", "definitions": "Q is the mass-weighted distance along the straight line from the higher charge's minimum (x = 0) to the lower's (x = 1). A charge's relaxation energy is its energy at the other's structure above its own minimum. Its phonon energy is from the cell's curvature along Q about that minimum, and its Huang–Rhys factor counts the phonons in its relaxation. A barrier on the curves is the least classical energy at which the two states meet, with the carrier at its band's edge. Tunnelling or a crossing off the line can make a real activation energy far lower, and a repulsive centre's field adds to it. Marcus's is (released − λ)²/4λ, for the mean relaxation energy λ, where the two are within twofold. A capture is inverted if it releases more than the final charge's relaxation energy. Light's energies are vertical ones, between the level and that band's edge. They're given where they lie in the gap and both charges keep the carrier on the defect, and don't show that it glows. A width is at half height, for a Gaussian. It takes one vibration along the line for all those in the cell, and so is narrower than they would give wherever soft and stiff ones both take part. A cross-section is for direct capture by many phonons alone, into one final structure, and is the coefficient over √(3kT/m), with the density-of-states mass. It leaves out capture through excited or hydrogen-like states, other vibrations, Auger capture and light, so a real one can be far larger. The carrier is taken to be in its band, though many oxides trap holes by themselves. A host's atom between the sites, with an empty site beside it, has sometimes just swung aside by about 1 Å, with its bonds whole. A small v is a vacancy.", "notes_with_values_in_HSE06_unless_they_name_another_method": ["In this host HSE06 traps a hole with no defect, about 0.35 eV from its band's edge. So a defect binds one only by as much as its level is deeper than that.", "Some of these results are doubtful; see the notes after them."], "band_gap_eV": {"HSE06": 5.62, "DD-r²SCAN": 6.33, "HISS": 6.49, "r²SCAN": 4.47}, "level_above_valence_band_eV": {"HSE06": 3.42, "DD-r²SCAN": 3.86, "HISS": 4.13, "r²SCAN": 2.65}, "distance_between_the_minima_u½Å": {"HSE06": 2.08, "DD-r²SCAN": 2.03, "HISS": 2.04, "r²SCAN": 1.98}, "longest_move_of_an_atom_Å": {"HSE06": 0.13, "DD-r²SCAN": 0.13, "HISS": 0.13, "r²SCAN": 0.12}, "part_of_each_relaxation_energy_from_ions_beyond_the_cell_eV": 0.29, "states": [{"charge": 0, "net_spin_μB": 1, "structure_in_HSE06": "One N lies 0.66 Å from a 4-fold site of O, with 1 C at 1.40 Å, 1 Hf at 2.10 Å, 2 Zr at 2.22 to 2.24 Å and 3 O at 2.48 to 2.69 Å. One C lies 0.89 Å from a 3-fold site of O, with 1 N at 1.40 Å, 4 Zr at 2.24 to 2.86 Å, 1 Hf at 2.27 Å and 4 O at 2.52 to 2.89 Å. Those two atoms are 1.40 Å apart.", "relaxation_energy_eV": {"HSE06": 0.96, "DD-r²SCAN": 0.98, "HISS": 1.02, "r²SCAN": 0.89}, "phonon_energy_meV": {"HSE06": 36, "DD-r²SCAN": 37, "HISS": 38, "r²SCAN": 36}, "Huang_Rhys_factor": {"HSE06": 22.0, "DD-r²SCAN": 22.0, "HISS": 23.0, "r²SCAN": 20.0}}, {"charge": -1, "net_spin_μB": 0, "structure_in_HSE06": "One N lies 0.60 Å from a 4-fold site of O, with 1 C at 1.51 Å, 2 Hf at 2.07 to 2.89 Å, 2 Zr at 2.17 to 2.18 Å and 2 O at 2.50 to 2.62 Å. One C lies 0.90 Å from a 3-fold site of O, with 1 N at 1.51 Å, 4 Zr at 2.22 to 2.88 Å, 2 Hf at 2.31 to 2.89 Å and 4 O at 2.52 to 2.86 Å. Those two atoms are 1.51 Å apart.", "relaxation_energy_eV": {"HSE06": 0.92, "DD-r²SCAN": 0.94, "HISS": 0.98, "r²SCAN": 0.85}, "phonon_energy_meV": {"HSE06": 36, "DD-r²SCAN": 37, "HISS": 39, "r²SCAN": 36}, "Huang_Rhys_factor": {"HSE06": 21.0, "DD-r²SCAN": 21.0, "HISS": 21.0, "r²SCAN": 19.0}}], "electron_capture": {"reaction": "C_O–N_O(0) + e⁻ → C_O–N_O(-1)", "centre": "neutral", "energy_released_eV": {"HSE06": 2.2, "DD-r²SCAN": 2.47, "HISS": 2.36, "r²SCAN": 1.81}, "Marcus's_barrier_eV": {"HSE06": 0.43, "DD-r²SCAN": 0.6, "HISS": 0.46, "r²SCAN": 0.26}, "emitted_light_eV": {"HSE06": 1.28, "DD-r²SCAN": 1.53, "HISS": 1.38, "r²SCAN": 0.96}, "its_width_at_0_K_eV": {"HSE06": 0.49, "DD-r²SCAN": 0.5, "HISS": 0.51, "r²SCAN": 0.48}, "absorbed_light_that_frees_the_carrier_eV": {"HSE06": 3.16, "DD-r²SCAN": 3.45, "HISS": 3.39, "r²SCAN": 2.7}, "doubts_on_the_cross_section": "With the coupling at C_O–N_O(0) instead, HSE06 gives 2.9e-20 cm².", "direct_multiphonon_cross_section_at_300_K_cm²": {"HSE06": 1.3e-18, "DD-r²SCAN": 3.2e-20, "HISS": 5.1e-19, "r²SCAN": 6.9e-17}, "its_range_among_the_hybrids_in_decades": 1.6, "in_HSE06": {"coupling_eV_per_u½Å": 0.061, "coupling_taken_at": "C_O–N_O(-1)", "Sommerfeld_factor_at_300_K": 1.0, "coefficient_at_300_K_cm³_per_s": 1.1e-11, "cross_section_cm²": {"150 K": 4e-19, "450 K": 5.6e-18}, "its_activation_energy_near_300_K_eV": 0.08}}, "hole_capture": {"reaction": "C_O–N_O(-1) + h⁺ → C_O–N_O(0)", "centre": "attractive", "energy_released_eV": {"HSE06": 3.42, "DD-r²SCAN": 3.86, "HISS": 4.13, "r²SCAN": 2.65}, "barrier_rests_on_an_extended_curve_in": "HSE06, DD-r²SCAN, HISS and r²SCAN", "barrier_on_the_curves_eV": {"DD-r²SCAN": "over 2.5", "HISS": "over 2.5"}, "Marcus's_barrier_eV": {"HSE06": 1.64, "DD-r²SCAN": 2.21, "HISS": 2.44, "r²SCAN": 0.91}, "emitted_light_eV": {"HSE06": 2.46, "DD-r²SCAN": 2.89, "HISS": 3.11, "r²SCAN": 1.77}, "its_width_at_0_K_eV": {"HSE06": 0.51, "DD-r²SCAN": 0.52, "HISS": 0.54, "r²SCAN": 0.5}, "absorbed_light_that_frees_the_carrier_eV": {"HSE06": 4.34, "DD-r²SCAN": 4.8, "HISS": 5.11, "r²SCAN": 3.5}, "doubts_on_the_cross_section": "In HSE06 the capture releases over three times its relaxation energy, where one vibration gives far too little, and other routes usually take over. An attractive centre often captures much faster through its hydrogen-like states.", "direct_multiphonon_cross_section_at_300_K_cm²": {"HSE06": "under 1e-24", "DD-r²SCAN": "under 1e-24", "HISS": "under 1e-24", "r²SCAN": 1e-22}, "in_HSE06": {"coupling_eV_per_u½Å": 0.0073, "coupling_taken_at": "C_O–N_O(0)", "Sommerfeld_factor_at_300_K": 9.0}}, "agreement_between_methods": {"the_level_lies": {"in the gap's upper half": "HSE06, DD-r²SCAN, HISS and r²SCAN"}, "the_lower_barrier_on_the_curves_is": {"the electron's": "HSE06, DD-r²SCAN, HISS and r²SCAN"}, "the_electron's_capture_is": {"inverted": "HSE06, DD-r²SCAN, HISS and r²SCAN"}, "the_hole's_capture_is": {"inverted": "HSE06, DD-r²SCAN, HISS and r²SCAN"}, "range_of_λ_among_the_hybrids_as_percent_of_its_mean": 7}, "atoms_in_HSE06": {"orbital_that_takes_the_carrier": "By Löwdin's projections at x = 0.5 and one k-point, which can make like atoms differ, it has 38% on C1 (mostly p), 13% on Zr2 (mostly d), 11% on Zr4 (mostly d), 10% on N1 (mostly p) and 6% on Zr3 (mostly d), and 1% on the half of the atoms that is furthest from the defect.", "bonds_and_near_distances_that_change_most_Å_from_0_to_-1": ["Zr4–C1 2.576 → 2.395", "Zr3–C1 2.859 → 2.687", "Hf3–C1 3.024 → 2.888", "N1–C1 1.400 → 1.510", "Zr3–O5 2.149 → 2.239", "Hf2–N1 2.974 → 2.890"], "columns": "atom | place at x = 0, in Å from the defect's middle | move to x = 1, in Å | moments at x = 0 and 1, in μB | Bader charges likewise", "nearest_atoms": ["N1 | -0.45 -0.48 -0.24 | -0.05 -0.02 -0.04 | 0.12 0.00 | -1.53 -1.51", "C1 | 0.45 0.48 0.24 | 0.07 -0.05 0.10 | 0.39 0.00 | -0.67 -1.09", "Hf1 | 0.65 0.01 -1.97 | -0.01 0.00 0.04 | 0.03 0.00 | 2.58 2.58", "Zr1 | -2.33 0.09 0.81 | 0.02 0.00 -0.02 | 0.03 0.00 | 2.69 2.68", "Zr2 | 0.23 2.64 0.81 | 0.00 -0.05 -0.02 | 0.12 0.00 | 2.59 2.55", "Zr3 | 0.32 -2.32 0.78 | 0.01 0.11 -0.03 | 0.04 0.00 | 2.70 2.64", "O1 | -1.00 -1.01 2.12 | 0.01 -0.01 0.00 | 0.00 0.00 | -1.38 -1.38", "O2 | 1.94 -1.37 -0.57 | -0.01 -0.06 -0.03 | 0.02 0.00 | -1.38 -1.38", "O3 | -1.65 1.90 0.11 | -0.02 0.01 -0.01 | 0.03 0.00 | -1.35 -1.35", "Zr4 | 2.92 -0.05 0.73 | -0.09 0.00 -0.01 | 0.10 0.00 | 2.67 2.61", "O4 | 1.71 -1.41 2.04 | 0.05 -0.07 0.04 | 0.03 0.00 | -1.39 -1.39", "Hf2 | -2.07 -2.40 -1.84 | 0.01 0.01 0.02 | 0.00 0.00 | 2.75 2.75", "Hf3 | 0.60 0.02 3.23 | 0.01 -0.01 -0.03 | 0.01 0.00 | 2.77 2.75", "O5 | -0.29 -3.37 2.55 | 0.00 0.00 0.01 | 0.00 0.00 | -1.38 -1.38"]}, "curves_in_HSE06": {"columns": "x | Q in u½Å | the cell's energy in eV above its own minimum, of C_O–N_O(0) | of C_O–N_O(-1). Brackets mark a point that the curve leaves out, as one charge's electrons are changing their state there or before it, and a dash one that wasn't obtained.", "points": ["-2.02 | -4.20 | 2.589 | (4.937)", "-1.47 | -3.06 | 1.393 | 3.486", "-0.95 | -1.98 | 0.596 | 2.266", "-0.46 | -0.95 | 0.138 | 1.303", "0.00 | 0.00 | 0.000 | 0.633", "0.25 | 0.52 | 0.042 | 0.362", "0.50 | 1.04 | 0.167 | 0.164", "0.75 | 1.56 | 0.377 | 0.042", "1.00 | 2.08 | 0.670 | 0.000", "1.46 | 3.04 | 1.418 | 0.148", "1.92 | 3.99 | (2.433) | 0.612", "2.38 | 4.94 | (3.738) | 1.413", "2.84 | 5.91 | – | 2.614"]}, "host_crystal": {"primitive_cell_Å": ["0.0000 5.0511 0.0000", "-0.0077 0.0000 5.0781", "5.2654 0.0000 -0.0080"], "supercell_matrix": [[-2, 1, -1], [1, -2, -1], [-1, -2, 1]], "nearest_image_Å": 12.5, "means_over_directions_in_r²SCAN": {"optical_permittivity": 4.88, "static_permittivity": 23.6, "mean_longitudinal_optical_phonon_meV": 83}, "masses_of_one_band_and_valley_in_HSE06": {"electron": {"density_of_states": 1.8, "harmonic_mean": 1.8}, "hole": {"density_of_states": 2.5, "harmonic_mean": 1.7}}}, "notes_on_the_results": {"notes_with_values_in_HSE06_unless_they_name_another_method": ["This C_O–N_O(0) lies 0.33 eV above the lowest that was found at that charge, which lies on site 3 of O's 4 kinds (2 Hf and 2 Zr at a mean 2.19 Å in the crystal) and site 4 of O's 4 kinds (2 Hf and 2 Zr at a mean 2.19 Å in the crystal). The level between the two charges' lowest states, which needs a change of site, is at 3.75 eV from the valence band's edge."]}, "run_times": ["HSE06 relaxation and search for lower electronic states in our DFT code, 4 runs (144 atoms): 29 to 39 s each on one H100.", "HSE06 in our DFT code: both charges' relaxations, the points of both curves, and the searches for lower electronic states (144 atoms): 262 s on one H100.", "HSE06 relaxation of the perfect supercell, and band edges in the primitive cell, in our DFT code (144 atoms): 24 s on one H200.", "HSE06 electron–phonon couplings with the band edges in our DFT code (144 atoms): 146 s on one H100.", "DD-r²SCAN in our DFT code: both charges' relaxations, the points of both curves, and the searches for lower electronic states (144 atoms): 271 s on one H100.", "DD-r²SCAN relaxation of the perfect supercell, and band edges in the primitive cell, in our DFT code (144 atoms): 24 s on one H200.", "HISS in our DFT code: both charges' relaxations, the points of both curves, and the searches for lower electronic states (144 atoms): 379 s on one H100.", "HISS relaxation of the perfect supercell, and band edges in the primitive cell, in our DFT code (144 atoms): 34 s on one H200.", "r²SCAN in our DFT code: both charges' relaxations, the points of both curves, and the searches for lower electronic states (144 atoms): 1,035 s on 32 vCPUs (Intel Xeon 6975P-C).", "r²SCAN relaxation of the perfect supercell, and band edges in the primitive cell, in our DFT code (144 atoms): 17 s on 32 vCPUs (AMD EPYC)."]}